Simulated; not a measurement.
{"formula": "Li2ZnCl4", "space_group": "Pnma", "property": "electric field gradients and quadrupole couplings", "method": {"name": "r²SCAN", "program": "dft", "known_error": "In our tests on 74 crystals, 83 quadrupole couplings of various elements lay typically 10% from the measured ones, and within 25% four times in five, though small ones can be far off."}, "notes": ["The gradients are for atoms at rest. Vzz is the tensor's principal value of largest size. A coupling is the size of eQVzz/h, for the isotope's tabulated quadrupole moment Q (Stone, IAEA, INDC(NDS)-0833, 2021). A site's number counts its element's sites in the structure's order.", "The remaining notes are on the crystal's structure and ground state.", "The gap of a halide in r²SCAN is typically 25 to 35% too narrow, by our tests."], "structure": {"cell": {"a": 12.722, "b": 7.383, "c": 6.082}, "sites": [["Li", "4a", 0, 0, 0], ["Li", "4c", 0.2311, 0.25, 0.4943], ["Zn", "4c", 0.4113, 0.25, 0.9166], ["Cl", "4c", 0.074, 0.25, 0.7462], ["Cl", "4c", 0.411, 0.25, 0.2837], ["Cl", "8d", 0.1657, 0.5071, 0.2509]], "relaxed_in": "r²SCAN", "starting_structure": "a measured one from the Crystallography Open Database"}, "values": {"sites": {"Li1": {"Vzz_1e21_V_per_m2": 0.028, "asymmetry": 0.36, "isotope": "7Li", "quadrupole_coupling_size_MHz": 0.027, "highest_NQR_line_MHz": 0.014}, "Li2": {"Vzz_1e21_V_per_m2": 0.027, "asymmetry": 0.31, "isotope": "7Li", "quadrupole_coupling_size_MHz": 0.026, "highest_NQR_line_MHz": 0.013}, "Zn": {"Vzz_1e21_V_per_m2": -1.86, "asymmetry": 0.54, "isotope": "67Zn", "quadrupole_coupling_size_MHz": 5.48, "highest_NQR_line_MHz": 1.56}, "Cl1": {"Vzz_1e21_V_per_m2": 8.14, "asymmetry": 0.36, "Vzz_axis": "towards a neighbouring Zn", "isotope": "35Cl", "quadrupole_coupling_size_MHz": 16.1, "highest_NQR_line_MHz": 8.21}, "Cl2": {"Vzz_1e21_V_per_m2": 11.3, "asymmetry": 0.06, "Vzz_axis": "along c (towards a neighbouring Zn)", "isotope": "35Cl", "quadrupole_coupling_size_MHz": 22.4, "highest_NQR_line_MHz": 11.2}, "Cl3": {"Vzz_1e21_V_per_m2": 8.8, "asymmetry": 0.22, "Vzz_axis": "towards a neighbouring Zn", "isotope": "35Cl", "quadrupole_coupling_size_MHz": 17.4, "highest_NQR_line_MHz": 8.76}}}, "ground_state": {"method": "r²SCAN", "program": "dft", "energy_above_hull_meV_per_atom": 0, "magnetic_order": "none"}, "notes_on_the_results": {"notes": ["By Löwdin's projections, Cl1's p orbital along the axis of Vzz holds 1.83 electrons, and the two across it 1.94 each on average; Cl2's p orbital along the axis of Vzz holds 1.81 electrons, and the two across it 1.95 each on average; Cl3's p orbital along the axis of Vzz holds 1.83 electrons, and the two across it 1.94 each on average. These counts move charge from anions to cations, so they compare only between sites with like neighbours, and to about 0.03 electron. In our tests an imbalance of under 0.2 electron followed the gradient poorly."]}, "run_times": {"this_property": ["r²SCAN single point with electric field gradients (28 atoms, 90 k-points): 11 s on 16 vCPUs (AMD EPYC).", "r²SCAN single point (28 atoms, 90 k-points): 21 s on 16 vCPUs (AMD EPYC).", "Together these used 8.5 vCPU-minutes."]}}